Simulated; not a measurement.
{"formula": "Al2S3", "space_group": "I4_1/amd", "property": "point defect", "of": {"defect": "Tm on Al's site", "site": ["Al", "16h", 0, 0.0204, 0.6683]}, "method": {"name": "HSE06 supercell at one k-point, with the atoms held where r²SCAN left them after a search in PBEsol, and corrected for its size, with the 4f electrons of Tm held in the core, as many as Tm³⁺ has", "program": "VASP 6.6.1, with our DFT code for the band gap and the permittivities, and pydefect 0.10.1 for the correction", "known_error": "This sort of defect wasn't checked systematically, but donors' levels deeper than 0.1 eV were 0.3 eV from measured ones on average, and anion vacancies' 0.5 eV; any level at which the 4f shell of Tm gains or loses an electron is missing, and so is any charge that needs one."}, "notes": ["An electron that might trap itself beside it wasn't sought.", "The remaining notes are on the crystal's structure and ground state.", "The gap in r²SCAN is typically 20 to 30% too narrow, by our tests."], "caution": "Some of these results are doubtful; see the notes after them.", "values": {"stable_charges": null, "transition_levels": null}, "structure": {"origin_choice": 2, "cell": {"a": 7.049, "c": 29.966}, "sites": [["Al", "8c", 0, 0, 0], ["Al", "8e", 0, 0.25, 0.2047], ["Al", "16h", 0, 0.0204, 0.6683], ["S", "16h", 0, 0.0072, 0.7496], ["S", "16h", 0, 0.013, 0.078], ["S", "16h", 0, 0.0192, 0.4131]], "relaxed_in": "r²SCAN", "starting_structure": "a calculated one from the Materials Project"}, "ground_state": {"method": "r²SCAN", "program": "our DFT code", "energy_above_hull_meV_per_atom": 0, "magnetic_order": "none"}, "notes_on_the_results": {"notes": ["Charges from +2 to −2 were calculated, in a supercell of 80 atoms whose images lie 10.0 Å apart. There, at one mean-value k-point, away from Γ, VASP relaxed 18 defect structures with PBEsol, and then, with r²SCAN, the best at each charge that the defect held. A relaxation stops, often at its first step in the second functional, once it is predicted to gain under 4 meV more in the first or 8 meV in the second, and that gain is counted. One that runs out of steps may have up to 50 meV left. The size correction (after Kumagai and Oba) uses a static permittivity of 10.2 to 10.7 by axis. Of three sites it is on the one that is lowest at a charge of 0, by 0.08 and 0.60 eV in PBEsol. Its other charges were started only there, and on another site its levels may differ.", "VASP then ran HSE06 on two of the defect's structures and on the perfect cell, with the atoms held. Those are the states that were stable in r²SCAN or might become so, and the hybrid hasn't tested any other charge. The valence-band top is the perfect cell's highest level, moved by r²SCAN's step from its k-point to the true top, and the gap of 2.6 eV is HSE06's by our DFT code.", "Its levels in HSE06 aren't settled, since the study in r²SCAN, with self-interaction taken out, traps a hole on it, and the hybrid binds it less than that study does, and by under 0.6 eV if at all, on a structure from that study.", "Counting from the valence-band top, the study from r²SCAN's energies, in the same gap, has (+1/0) at 0.33 eV. That study's energy at a charge of +1 isn't plain r²SCAN's, whose self-interaction tends to spread a carrier. The trapped hole's energy is taken from its orbital, as calculated in the same structure without that carrier. Not all of that study's levels are settled.", "These further numbers aren't settled. By HSE06's own states, at +1 and 0, (+1/0) lies 0.09 eV above the valence-band top. The energy of so spread a hole depends on the cell. At its one k-point, the perfect crystal's highest filled level lies 0.04 eV below the valence-band top, and the hole gains up to 0.09 eV by exchange with itself."]}, "run_times": {"this_property": ["Our DFT code, r²SCAN single point (40 atoms, 25 k-points): 17 s on 4 vCPUs (AMD EPYC).", "Our DFT code, HSE06 single point with band energies (40 atoms, 25 k-points, bands at 1 k-point): 2.5 min on 32 vCPUs (AMD EPYC).", "Our DFT code, r²SCAN single point with band energies (40 atoms, 25 k-points, bands at 4 k-points): 9 s on 16 vCPUs (AMD EPYC).", "Our DFT code, r²SCAN DFPT Γ-point phonons, permittivity and Born charges with their ground state (40 atoms, 25 k-points, further k-points of its own for the field's response): 2.0 min on 16 vCPUs (AMD EPYC).", "pydefect, finite-size charge corrections, 18 runs: 2 to 8 s each on 4 vCPUs, summing to 57 s.", "Its runs, timed or not, include those on the perfect crystal, and the semilocal search for the defect's structures."]}}